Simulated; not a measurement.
{"formula": "CoOF3", "space_group": "C2/m", "property": "altermagnetism and spin splitting", "method": {"name": "r²SCAN+U+rVV10 (U = 2.3 eV on Co)", "program": "dft", "known_error": "Its classing of a given order agreed with a second analysis for all 137 antiferromagnets in our tests, so it is as sure as the calculated order and structure."}, "notes": ["These values belong to the calculated collinear order, which may well not be the real one, and another order would have others.", "The remaining notes are on the crystal's structure and ground state.", "A non-collinear magnetic order, of which none was calculated, may be lower.", "In our tests on five chlorides and bromides, the gap in r²SCAN with a U was up to 1.5 eV too narrow. We have tested no fluoride, whose gap may be several eV too narrow.", "r²SCAN+U+rVV10 can choose the wrong magnetic order, or give one to a crystal that really has none."], "caution": "The crystal's structure or ground state is in some doubt; see the notes after the results.", "values": {"is_altermagnet": false, "largest_spin_moment_within_a_sphere_μB": 3.08}, "structure": {"cell": {"a": 9.242, "b": 5.518, "c": 4.82, "beta": 108.19}, "sites": [["Co", "4i", 0.1682, 0, 0.493], ["O", "4i", 0.4507, 0, 0.3834], ["F", "4i", 0.0485, 0, 0.7512], ["F", "8j", 0.1911, 0.2647, 0.2537]], "relaxed_in": "r²SCAN+U+rVV10 (U = 2.3 eV on Co)", "starting_structure": "a calculated one from the Alexandria database"}, "ground_state": {"method": "r²SCAN+U+rVV10", "program": "dft", "energy_above_hull_meV_per_atom": 138, "magnetic_order": "antiferromagnetic", "kind_of_order_is_decided_in_this_method": false}, "notes_on_the_results": {"notes": ["In the calculated order, spins are opposed in 2/3 of the Co–Co pairs at 3.13 Å. The real crystal's pattern can be another.", "It isn't an altermagnet, since a translation takes one spin's atoms to the other's, which makes the two spins' bands the same at every k-point. None of the orders that were searched is one.", "The remaining notes are on the crystal's structure and ground state.", "The crystal holds O₂ or O₃ units that are hardly reduced. They gain from oxygen's fitted energy without having reacted, so it looks more stable than it is."]}}